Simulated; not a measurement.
{"formula": "Zr4N3S", "space_group": "P6_3/mmc", "property": "orbital make-up of the electronic states", "method": {"name": "r²SCAN, with Löwdin's projections of the states", "program": "our DFT code", "known_error": "In our tests on 61 crystals, our DFT code and VASP agreed within 0.05 eV on a centre and 1 point on a share nine times in ten, but another choice of orbitals often changes a share by 10 to 60% of itself, and typically moves a centre by 0.1 eV, or by 0.3 for an early metal's d and 0.7 for a metal's p."}, "notes": ["Our DFT code projects the states on free atoms' orbitals, made orthogonal by Löwdin's method, and our own script averages over energy, so counts and shares are approximate.", "A shell's centre is the mean energy of the middle 80% of its filled states, over all its element's atoms, and its marks are the means around their 10% and 90% points. Its count includes its share of the bonds, so a formally empty shell has one too.", "What a shell has below the lowest energy that is counted, as in the 2s bands of N, O and F, is left out, so its count can be short.", "Energies are from the Fermi level, and states are counted down to −12 eV. A shell may have gaps between its marks, so its centre is a mean and needn't be a level. Weight in a distant band can pull a mark far out, and the centre too.", "Densities of states are of both spins, and are converged to about 5%, except beside narrow peaks and in dips. Those at the Fermi level are averaged over about 0.1 eV, so beside a steep edge they take in its tail.", "The rest of the states lies in shells that aren't named, such as most elements' outer s, or in no orbital, as between the atoms. Most metals' empty p shells aren't projected on, so their neighbours' counts and shares take in part of that weight."], "values": {"filled_shells": {"Zr 4d": {"electrons_per_atom": 2.6, "centre_eV": -4.03, "lower_mark_eV": -6.8, "upper_mark_eV": -0.7}, "N 2p": {"electrons_per_atom": 4.1, "centre_eV": -5.48, "lower_mark_eV": -6.8, "upper_mark_eV": -3.9}, "S 3p": {"electrons_per_atom": 4.6, "centre_eV": -5.65, "lower_mark_eV": -7.4, "upper_mark_eV": -3.6}}, "states_at_the_fermi_level_per_eV_per_atom": 0.31, "mean_states_per_eV_per_atom_in_ranges_from_the_fermi_level": {"−1.5 to 0 eV": 0.25, "−0.3 to 0 eV": 0.26, "0 to 0.3 eV": 0.47, "0 to 1.5 eV": 0.48}, "shares_at_the_fermi_level_percent": {"Zr 4d": 81, "N 2p": 10, "S 3p": 3, "the rest": 5}, "states_at_the_fermi_level_per_eV_per_atom_of_its_element": {"Zr 4d": 0.51, "N 2p": 0.087, "S 3p": 0.083}}, "structure": {"cell": {"a": 3.309, "c": 22.656}, "sites": [["Zr", "4e", 0, 0, 0.1693], ["Zr", "4f", "1/3", "2/3", 0.0595], ["N", "2a", 0, 0, 0], ["N", "4f", "1/3", "2/3", 0.6133], ["S", "2c", "1/3", "2/3", 0.25]], "relaxed_in": "r²SCAN", "starting_structure": "a calculated one from the Open Quantum Materials Database"}, "ground_state": {"method": "r²SCAN", "program": "our DFT code", "energy_above_hull_meV_per_atom": 63, "magnetic_order": "none"}, "notes_on_the_results": {"notes": ["Within 1.5 eV of the Fermi level the density of states, per eV and atom and averaged over about 0.1 eV, is highest (0.58) at +1.25 eV. Within 1.5 eV of the Fermi level it is lowest (0.13) at −0.70 eV."]}, "run_times": {"this_property": ["Our DFT code, r²SCAN single point with density of states (16 atoms, 432 k-points, 1,587-point k-mesh for the density of states): 17 s on 16 vCPUs (AMD EPYC)."]}}